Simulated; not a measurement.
{"title": "Selective deposition: Mo(CO)₆ [hexacarbonylmolybdenum] on a layer of the inhibitor benzaldehyde on bare Mo(110)", "layer": {"each_molecule_binds_by": "benzaldehyde → C₇H₅O* + ½ H₂", "molecules_in_the_full_cell": 3, "molecules_per_nm2": 2.0, "note": "The layer is taken as given here, whether or not it would form and last at a process's temperature."}, "notation": "A star marks what is bound to the surface, and an inhibitor's group is written as its formula in square brackets.", "series": [{"series": "Selective deposition: Mo(CO)₆ [hexacarbonylmolybdenum] on a layer of benzaldehyde on each surface", "what_changes": "the surface"}, {"series": "Selective deposition: each precursor on a layer of benzaldehyde on bare Mo(110)", "what_changes": "the precursor"}, {"series": "Selective deposition: Mo(CO)₆ [hexacarbonylmolybdenum] on a layer of each inhibitor on bare Mo(110)", "what_changes": "the inhibitor"}], "method": {"slab": "The slab was cut from the bulk crystal, with 4 atomic layers. The lowest 2 are held at the bulk's places. Its pattern was then repeated in a wider cell. Learned potentials proposed the layer's packing. For this record DFT relaxed all but the 44 held atoms of the slab's 127 (Mo₈₈C₂₁H₁₅O₃), in a periodic cell of 12.96 by 13.34 Å at 117° (1.54 nm²) that is 27.5 Å high. Those atoms and that height are the full layer's.", "dft": "Plane-wave PAW DFT, with a cutoff of 540 eV (around which the plane waves fade out), a 2×2 mesh of k-points shifted from Γ by 0.5 and 0.5 of a step, Gaussian smearing of 0.2 eV and a dipole correction. Each gas is one molecule in a box, at the same cutoff. Structures were converged on r²SCAN+rVV10's own forces, to 0.05 eV/Å, or at worst 0.1, unless a doubt says otherwise, by our optimiser, in which a learned potential only chooses the next point. Each energy is then a single point with a search for lower electronic states, magnetic ones included. The values in optB88-vdW and rev-vdW-DF2 are such single points on r²SCAN+rVV10's structures, and not those methods' own minima or saddles.", "search": "The structures were proposed by the potential PET-MAD (PET-MAD-S 1.6, learned from r²SCAN without spin), with D3(BJ) added. For binding, the whole precursor was dropped on the layer from up to 32 starts, and the lowest were briefly annealed with the layer. A reaction's own start counts as bound too, unless the potential's way in to it has a hump that would hinder it. A lower start behind such a hump is noted, or listed as a reaction if it binds by over 1.8 eV. Each search's energies count from the lowest, in DFT, of a few forms of the layer alone, among them any lower one that it had itself made. These reactions were searched, unless a note says otherwise: the sort that is fastest on the clean face and up to two others, at the roomiest places that the layer leaves, and the likeliest of a few sorts of attack on the inhibitor. For each, the precursor was lowered into the layer from up to 32 starts, held with its bonds half made, and annealed. The lowest structures were climbed to saddles, or scanned along those bonds. Where the top was low, the precursor was also drawn back out by stages, to look for a higher point on its way in. DFT then converged the best path's top and its products, but didn't follow the path between them. A saddle has a negative curvature in DFT along the reacting bonds, and may have soft unstable motions besides. Where none was reached, the top is a structure that springs held, without the springs' energy, which can lie above or below the true saddle. Where the way in has a top too, the values are for the one whose free energy at 500 K is estimated to be higher, and each rate takes whichever is higher by its own method and temperature. On one way in or more, any CO or NO that lay side-on on its own metal, clear of the surface, was straightened and relaxed again. A second learned potential also annealed some of the best structures, and its structure is used where DFT found that clearly lower. A lower pose or path, or another reaction altogether, may exist.", "states": "All of these are r²SCAN+rVV10's, unless a key names another method. An atom's number is its place in the cell, and a bonded neighbour is any atom within about 1.3 times the sum of the covalent radii, which at a saddle can be a mere contact. Energies count from the surface before the step, with any arriving gas far away. The dipole is the whole cell's, and is positive where its positive end is on top. The room above a site is the mean distance to the inhibitors' nearest heavy atom from points 1.5, 3 and 4.5 Å above it, each counted up to 6 Å. Positions are those of the precursor and the atoms that hold it, with the vacuum along +z.", "rates": "Rates are by transition-state theory, from each named method's energies on r²SCAN+rVV10's structures, with a value for each temperature. The spread is the range of the methods' logarithms. rev-vdW-DF2 and optB88-vdW are close kin, so their agreement shows little. Gases are ideal, with their translation, rigid rotation, symmetry number and spin. Estimated vibrations come from a rule of ours, which turns a gas's rigid motions into soft vibrations and is fitted to calculated ones, so their prefactors are only typical ones. On 919 calculated states, most of them outside that fit, it misses the free energy's thermal part by 12% on average (about 13-fold in a rate at 280 °C), and by far more with bulky ligands, so it's shifted to match a like calculated state where there is one. For a bulky precursor that is bonded or reacting on an insulator's layer, that shift instead comes from fits of ours to how tightly its structure is held, made on about 4,000 calculated states. With each face left out in turn, they miss those states' thermal part by 5% on average (about threefold in a rate at 250 °C). They're less sure in the most crowded states, and at a top that is no saddle. On a conductor's layer the same fits are used, and are less sure, since they were made on insulators. They're corrected there by half of their mean miss on the clean face, for that precursor or else for others. Every site is taken to cover 0.2 nm², to match the calculated one, to ignore its neighbours and to trap each molecule that strikes it while it's empty. Desorption follows from that by detailed balance. “At once” marks a constant over kT/h, about 10¹³ s⁻¹, where this theory fails and no spread is given. A reaction's rate is how fast an unreacted site is converted for good, if that were its only reaction. A product can fall back until its by-product leaves, or until a further step uses it up, which is assumed to take a second. Only the time that a site spends unreacted is counted, so a rate can exceed that step's. A reaction with no barrier, whose product lies below the bound molecule, is taken straight from the gas, with no wait as that molecule, so its rate is an upper limit. The rate includes the wait for a molecule, so it can't exceed the collisions, and methods that all reach that limit may still differ on the barrier. Tunnelling, other conformers and a weakly bound molecule's free gliding are left out, so the spread isn't the whole error. These are single steps on an ideal face, and not rates of growth."}, "known_errors": ["This method's transition states missed our check against measurements: r²SCAN+rVV10 put 18 of 19, mostly of small molecules on silicon and metals, lower against the gas than experiments do, and was off by 0.38 eV on average (76% of their mean size, or 3.7 decades in a rate at 250 °C), and rev-vdW-DF2 by 0.30 eV (59%). A second check judged r²SCAN+rVV10's mean errors by pass marks that we fixed beforehand. Its measurements are mostly of small molecules, and its desorptions mostly of weakly bound ones, near 200 K. The 55 free-energy barriers to desorption from metals were 22% off, mostly too high, which passes, but is no better than guessing one value for all (rev-vdW-DF2 was 30% off, mostly too low, and misses). Without Au and Ag r²SCAN+rVV10's error is 32%, which would miss. The 31 on bare oxides and graphite were 18% off, which passes (rev-vdW-DF2 was 29% off, and misses). The 20 prefactors of desorption were 1.5 decades off, mostly too high, which only just passes, but is no better than guessing one value for all. The 16 free-energy barriers to a first reaction on metals were 26% off, mostly too low, which misses (rev-vdW-DF2 was 26% off, mostly too low, and misses). The 14 free-energy barriers to a layer's decomposition on metals were 51% off, mostly too high, which misses, and is no better than guessing one value for all (rev-vdW-DF2 was 50% off, and misses). The worst was four times too high, in a perfect layer that left its fragments no free site, and 3 more layers gave no value. The 10 chances that a precursor reacts at a collision were 4.2 decades off, too high in 8, which misses, and is no better than guessing one value for all (rev-vdW-DF2 was 4.0 decades off, too high in 8, and misses). About half of those references are our estimates from the dose that saturates a face, whereas the calculation is for its best site. The 12 chances that H₂ or CH₄ reacts at a collision with a metal were 1.6 decades off, too high in 12, which passes (rev-vdW-DF2 was 1.0 decades off, too high in 10, and passes). The 43 full layers' densities were 27% off, which misses. On metals the outcome was right for 42 of 43 molecules that react on heating, and 18 of 27 that leave whole, which misses. Another 5 of its slowest cases hadn't ended. No rate was checked for a precursor of Mo, Ru or Hf, on a native oxide, or for any precursor on a layer.", "The layer is one packing in a small periodic cell, on an ideal slab, and a missing molecule repeats in every cell. A real layer has a range of gaps, and boundaries and dirt, and can spread aside to make room. A co-reactant can also change it, as by hydrolysing a silane's remaining ligands. So these numbers don't say whether a real film grows. No barrier in a layer has been checked against a measurement.", "Forty cases on layers were searched again, from another seed and with twice the effort. In r²SCAN+rVV10, 76 bound states moved by 0.06 eV on average (5% of the binding), and three were lower by 0.2 to 0.9 eV. 126 reactions' tops moved by 0.15 eV (13% of their mean distance from the gas's level): 12 were lower by 0.2 to 1.3 eV, and 14 higher by 0.2 to 1.0. So the fastest rate at 250 °C moved over a hundredfold on 17 of 75 faces. Both searches share their potentials and their rules for sites, and can miss the same path.", "Outside the rates, energies are electronic ones, extrapolated to no smearing, with no zero-point, thermal or entropy terms and no spin–orbit coupling. They hold for this slab and coverage, and the slab's size wasn't varied for this case.", "These are calculated steps on ideal slabs, and no forecast of whether or where a film grows, even where the methods agree. A rule that we built on such steps called 22 of 50 published cases of selective deposition rightly (44%), where always saying “no selectivity” gets 25."], "on_the_full_layer": {"the_layer_alone": {"room_above_the_roomiest_site_Å": 3.0, "work_function_eV": 3.79, "dipole_e_Å": 0.89}, "binding": {"value": {"quantity": "adsorption energy of the whole precursor, which is negative where it binds", "eV": {"r²SCAN+rVV10": -0.79, "optB88-vdW": -0.74, "rev-vdW-DF2": -0.54}, "agreement": "The slab's 3 methods with dispersion agree on the sign, and span 0.25 eV, or 32% of r²SCAN+rVV10's value."}, "held_by": "bonding of its O to the face's Mo", "shortest_distances_Å": {"its O to the face's Mo": 2.25}, "height_of_its_Mo_above_the_undisturbed_layer's_highest_heavy_atom_Å": 2.9, "bader_charge_of_the_bound_molecule_e": -0.15}, "reactions": [{"sort": "scission of its Mo–CO bond", "equation": "Mo(CO)₆ → Mo(CO)₅* + CO*"}, {"sort": "an attack at a lone pair of the inhibitor's O", "equation": "[C₇H₅O]* + Mo(CO)₆ → [C₇H₅O]Mo(CO)₅* + CO", "outcome": "No barrier to the change of bonds was calculated, since in the learned potential this path's top lay over 0.4 eV under the gas, and the precursor didn't stay whole at its start.", "values": [{"quantity": "reaction energy with all the products on the surface, from the layer and the gas apart", "eV": {"r²SCAN+rVV10": -1.34, "optB88-vdW": -1.25, "rev-vdW-DF2": -1.07}, "agreement": "The slab's 3 methods with dispersion agree on the sign, and span 0.27 eV, or 20% of r²SCAN+rVV10's value."}, {"quantity": "reaction energy with its last product in the gas, from the layer and the gas apart", "eV": {"r²SCAN+rVV10": 0.19, "optB88-vdW": 0.12, "rev-vdW-DF2": 0.33}, "agreement": "The slab's 3 methods with dispersion agree on the sign, and span 0.21 eV, or 111% of r²SCAN+rVV10's value."}], "states": [{"state": "the products on the surface", "energy_eV": -1.34, "lengths_Å": {"Mo128–O102": 2.37, "Mo128–C129": 4.15}, "height_of_its_Mo_above_the_undisturbed_layer's_highest_heavy_atom_Å": 2.1, "bonded_neighbours_Å": {"O102": "C103 1.39, Mo87 2.08, Mo128 2.37", "Mo128": "C139 1.95, C131 2.02, C133 2.03, C135 2.06, C137 2.07, O102 2.37", "C129": "O130 1.17, Mo68 1.96, Mo86 2.34"}, "bader_charges_e": {"O102": -1.18, "Mo128": 1.47, "C129": 0.68}, "work_function_eV": 4.85, "dipole_e_Å": -0.02}, {"state": "the surface without what leaves", "energy_eV": 0.19, "lengths_Å": {"Mo128–O102": 2.31}, "height_of_its_Mo_above_the_undisturbed_layer's_highest_heavy_atom_Å": 2.1, "bonded_neighbours_Å": {"O102": "C103 1.39, Mo87 2.07, Mo128 2.31", "Mo128": "C139 1.96, C131 2.04, C135 2.04, C133 2.04, C137 2.05, O102 2.31"}, "bader_charges_e": {"O102": -1.18, "Mo128": 1.48}, "work_function_eV": 4.74, "dipole_e_Å": 0.08}], "positions_Å": {"the products on the surface": "Mo68 4.55 11.22 13.26; Mo86 6.91 11.87 12.52; Mo87 6.58 9.08 12.78; O102 6.14 9.07 14.81; C103 4.86 9.46 14.46; Mo128 6.62 8.61 17.08; C129 5.83 11.84 14.60; O130 6.43 12.17 15.56; C131 8.52 7.97 16.89; O132 9.62 7.61 16.96; C133 6.03 6.66 17.10; O134 5.79 5.55 17.28; C135 7.40 10.46 17.54; O136 7.91 11.38 17.98; C137 4.71 9.27 17.54; O138 3.68 9.61 17.89; C139 6.88 8.29 18.99; O140 7.03 8.10 20.12"}}], "rates": {"celsius": [150, 250, 350], "gas_pressure_Pa": 10, "log10_collisions_with_a_site_per_second": [4.2, 4.2, 4.1], "the_whole_molecule": {"vibrations": "estimated", "entropy_of_adsorption_J_per_mol_K_at_250_C_and_1_bar": -180, "desorption": {"log10_prefactor_per_second_at_250_C": 17.3, "arrhenius_activation_energy_eV_at_250_C": {"r²SCAN+rVV10": 0.76, "rev-vdW-DF2": 0.51, "optB88-vdW": 0.71}, "log10_rate_constant_per_second": {"r²SCAN+rVV10": [8.3, 10.0, 11.2], "rev-vdW-DF2": [11.2, 12.4, "at once"], "optB88-vdW": [8.9, 10.5, 11.6], "spread": [2.9, 2.4, null]}}, "log10_share_of_sites_taken_if_it_did_not_react": {"r²SCAN+rVV10": [-4.1, -5.9, -7.1], "rev-vdW-DF2": [-7.0, -8.3, -9.1], "optB88-vdW": [-4.7, -6.4, -7.5], "spread": [2.9, 2.4, 2.0]}}, "reactions": [{"equation": "Mo(CO)₆ → Mo(CO)₅* + CO*"}, {"equation": "[C₇H₅O]* + Mo(CO)₆ → [C₇H₅O]Mo(CO)₅* + CO, where the inhibitor's group is in square brackets", "note": "No barrier was found on the path to its product. By r²SCAN+rVV10 at 150 °C its product mostly falls back, so its rate rests on the assumed further step, and would be higher if that is quicker.", "vibrations": "estimated", "desorption_of_its_by_product": {"log10_prefactor_per_second_at_250_C": 15.9, "arrhenius_activation_energy_eV_at_250_C": {"r²SCAN+rVV10": 1.43, "rev-vdW-DF2": 1.29, "optB88-vdW": 1.26}, "log10_rate_constant_per_second": {"r²SCAN+rVV10": [-1.2, 2.1, 4.3], "rev-vdW-DF2": [0.4, 3.4, 5.4], "optB88-vdW": [0.8, 3.7, 5.6], "spread": [2.0, 1.6, 1.3]}}, "log10_rate_of_first_reaching_its_product_per_site_per_second": {"r²SCAN+rVV10": [4.2, 4.2, 4.1], "rev-vdW-DF2": [4.2, 4.2, 4.1], "optB88-vdW": [4.2, 4.2, 4.1], "spread": [0.0, 0.0, 0.0]}, "log10_rate_per_site_per_second_if_it_were_the_only_reaction": {"r²SCAN+rVV10": [1.8, 0.8, 0.9], "rev-vdW-DF2": [-0.9, -0.5, -0.2], "optB88-vdW": [1.5, 1.5, 1.5], "spread": [2.7, 2.0, 1.7]}}]}}, "on_the_layer_with_one_molecule_missing": {"the_layer_alone": {"room_above_the_roomiest_site_Å": 4.3, "work_function_eV": 3.95, "dipole_e_Å": 0.77}, "binding": {"doubts": ["Some of these results are doubtful; see the notes after them."], "value": {"quantity": "adsorption energy of the whole precursor, which is negative where it binds", "eV": {"r²SCAN+rVV10": -5.12, "optB88-vdW": -4.23, "rev-vdW-DF2": -4.49}, "agreement": "The slab's 3 methods with dispersion agree on the sign, and span 0.89 eV, or 17% of r²SCAN+rVV10's value."}, "held_by": "bonding of its C to the face's Mo, bonding of its Mo to the face's Mo and bonding of its O to the face's Mo", "shortest_distances_Å": {"its C to the face's Mo": 2.06}, "height_of_its_Mo_above_the_undisturbed_layer's_highest_heavy_atom_Å": 0.0, "bader_charge_of_the_bound_molecule_e": -3.24, "notes_on_the_results": {"doubts": ["It counts as whole here, but has taken so much charge from the surface that it has all but reacted."]}}, "reactions": [{"sort": "scission of its Mo–CO bond", "equation": "Mo(CO)₆ → Mo(CO)₅* + CO*"}, {"sort": "the reaction of a pose as DFT relaxed it", "equation": "Mo(CO)₆ → its products* (Mo–C parted)", "outcome": "A pose that the learned potential had reached from the gas, with springs keeping the precursor whole, reacted as DFT relaxed it. No barrier before that pose was searched for.", "values": [{"quantity": "reaction energy with all the products on the surface, from the layer and the gas apart", "eV": {"r²SCAN+rVV10": -6.27, "optB88-vdW": -5.17, "rev-vdW-DF2": -5.52}, "agreement": "The slab's 3 methods with dispersion agree on the sign, and span 1.10 eV, or 18% of r²SCAN+rVV10's value."}], "states": [{"state": "the products on the surface", "energy_eV": -6.27, "height_of_its_Mo_above_the_undisturbed_layer's_highest_heavy_atom_Å": -0.2, "bonded_neighbours_Å": {"Mo115": "C122 2.01, C124 2.08, C116 2.12, C118 2.14, C126 2.34, O127 2.31, Mo73 2.76, Mo70 2.76, Mo74 2.89, Mo69 3.16"}, "bader_charges_e": {"Mo115": 1.26}, "work_function_eV": 4.43, "dipole_e_Å": 0.34}], "positions_Å": {"the products on the surface": "Mo67 6.08 6.45 12.64; Mo69 3.83 8.55 12.90; Mo70 3.45 5.83 12.66; Mo72 1.58 10.73 12.70; Mo73 1.07 8.15 12.58; Mo74 0.68 5.45 12.62; Mo78 -1.52 7.54 12.64; Mo80 3.08 3.24 12.77; Mo85 0.37 2.70 12.64; Mo87 6.60 9.23 12.58; Mo115 2.01 6.81 14.80; C116 2.13 4.81 14.10; O117 1.59 3.59 14.33; C118 -0.02 7.07 14.18; O119 -1.15 7.27 14.74; C120 5.32 8.11 14.06; O121 6.40 7.77 14.59; C122 1.05 5.98 16.36; O123 0.47 5.47 17.21; C124 3.79 6.45 15.80; O125 4.70 6.13 16.42; C126 2.37 9.06 14.25; O127 2.05 9.03 15.46"}}], "not_searched": ["No further reaction was searched, since in the learned potential the precursor reacts freely with the face itself."], "note_on_the_rates": "The bound precursor hardly leaves at these temperatures, so its metal is taken up however slowly it then reacts.", "rates": {"celsius": [150, 250, 350], "gas_pressure_Pa": 10, "log10_collisions_with_a_site_per_second": [4.2, 4.2, 4.1], "the_whole_molecule": {"vibrations": "estimated", "entropy_of_adsorption_J_per_mol_K_at_250_C_and_1_bar": -224, "desorption": {"log10_prefactor_per_second_at_250_C": 19.6, "arrhenius_activation_energy_eV_at_250_C": {"r²SCAN+rVV10": 5.07, "rev-vdW-DF2": 4.45, "optB88-vdW": 4.19}, "log10_rate_constant_per_second": {"r²SCAN+rVV10": [-40.8, -29.2, -21.4], "rev-vdW-DF2": [-33.4, -23.2, -16.4], "optB88-vdW": [-30.3, -20.7, -14.3], "spread": [10.5, 8.5, 7.1]}}, "log10_share_of_sites_taken_if_it_did_not_react": {"r²SCAN+rVV10": [0.0, 0.0, 0.0], "rev-vdW-DF2": [0.0, 0.0, 0.0], "optB88-vdW": [0.0, 0.0, 0.0], "spread": [0.0, 0.0, 0.0]}}, "reactions": [{"equation": "Mo(CO)₆ → Mo(CO)₅* + CO*"}, {"equation": "Mo(CO)₆ → its products* (Mo–C parted)", "note": "No barrier was found on the path to its product, so its rate is an upper limit.", "vibrations": "estimated", "log10_chance_that_a_colliding_molecule_reacts_before_it_leaves": {"r²SCAN+rVV10": [0.0, 0.0, 0.0], "rev-vdW-DF2": [0.0, 0.0, 0.0], "optB88-vdW": [0.0, 0.0, 0.0], "spread": [0.0, 0.0, 0.0]}, "log10_rate_per_site_per_second_if_it_were_the_only_reaction": {"r²SCAN+rVV10": [4.2, 4.2, 4.1], "rev-vdW-DF2": [4.2, 4.2, 4.1], "optB88-vdW": [4.2, 4.2, 4.1], "spread": [0.0, 0.0, 0.0]}}]}}, "run_times": ["annealing of the layer with the learned potential PET-MAD and D3(BJ), 2 runs (114 to 127 atoms): 204 to 247 s each on 16 vCPUs (AMD EPYC).", "search for the precursor's poses on the layer with the learned potential PET-MAD and D3(BJ), 2 runs (127 to 140 atoms): 515 to 530 s each on 16 vCPUs (AMD EPYC).", "search for the precursor's reaction in the layer with the learned potential PET-MAD and D3(BJ), 4 runs (127 to 140 atoms): 1,217 to 3,154 s each on 16 vCPUs (AMD EPYC, Intel Xeon).", "r²SCAN+rVV10 relaxation of a molecule in the DFT code, with the learned potential PET-MAD choosing the steps, 2 runs (2 to 13 atoms): 14 to 85 s each on 8 vCPUs (AMD EPYC).", "r²SCAN+rVV10 single point of a molecule in the DFT code, with a search for lower electronic states, 2 runs (2 to 13 atoms): 18 to 46 s each on 8 vCPUs (AMD EPYC).", "r²SCAN+rVV10 relaxation, with the learned potential PET-MAD choosing the steps, 15 runs (114 to 140 atoms): 47 to 1,512 s each on 16 vCPUs (AMD EPYC, Intel Xeon).", "anneals by molecular dynamics, and relaxations with a learned potential, and not DFT, 5 runs (127 to 140 atoms): 117 to 190 s each on one shared H100.", "r²SCAN+rVV10 single point, with a search for lower electronic states, 13 runs (114 to 140 atoms): 905 to 5,071 s each on 16 vCPUs (AMD EPYC, Intel Xeon).", "r²SCAN+rVV10 held relaxation, with the learned potential PET-MAD choosing the steps, 3 runs (140 atoms): 263 to 764 s each on 16 vCPUs (AMD EPYC).", "rev-vdW-DF2 single point, with a search for lower electronic states, 13 runs (114 to 140 atoms): 476 to 2,486 s each on 16 vCPUs (AMD EPYC, Intel Xeon).", "optB88-vdW single point, with a search for lower electronic states, 13 runs (114 to 140 atoms): 411 to 2,189 s each on 16 vCPUs (AMD EPYC, Intel Xeon).", "rev-vdW-DF2 single point of a molecule in the DFT code, with a search for lower electronic states, 2 runs (2 to 13 atoms): 12 to 25 s each on 8 vCPUs (AMD EPYC).", "optB88-vdW single point of a molecule in the DFT code, with a search for lower electronic states, 2 runs (2 to 13 atoms): 10 to 25 s each on 8 vCPUs (AMD EPYC).", "r²SCAN+rVV10 search for a saddle in the DFT code, with the learned potential PET-MAD choosing the steps, 2 runs (127 atoms): 1,589 to 1,940 s each on 16 vCPUs (AMD EPYC, Intel Xeon)."]}